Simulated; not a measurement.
{"formula": "Cu2SiTe3", "space_group": "Cc", "property": "point defect", "of": {"defect": "Tb on Cu's site", "site": ["Cu", "4a", 0, 0.0851, 0]}, "method": {"name": "HSE06 supercell at one k-point, with the atoms held where r²SCAN+rVV10 left them after a search in PBEsol, and corrected for its size, with the 4f electrons of Tb held in the core, as many as Tb³⁺ has", "program": "VASP 6.6.1, with our DFT code for the band gap and the permittivities, our DFT code for the step to the valence-band top, and pydefect 0.10.1 for the correction", "known_error": "This sort of defect wasn't checked systematically, but donors' levels deeper than 0.1 eV were 0.3 eV from measured ones on average, and anion vacancies' 0.5 eV; any level at which the 4f shell of Tb gains or loses an electron is missing, and so is any charge that needs one. Any check of this hybrid's levels against measurement, here or in the notes, used r²SCAN's step from the supercell's highest filled level to the valence-band top. None was repeated with the hybrid's own step, which is used here. That step is calculated in our DFT code, and is taken to be the same in VASP."}, "notes": ["Charges from +2 to 0 were calculated, in a supercell of 48 atoms whose images lie 11.0 Å apart. There, at one mean-value k-point, away from Γ, VASP relaxed ten defect structures with PBEsol, and then, with r²SCAN+rVV10, the best at each charge that the defect held. A relaxation stops, often at its first step in the second functional, once it is predicted to gain under 4 meV more in the first or 8 meV in the second, and that gain is counted. One that runs out of steps may have up to 50 meV left. The size correction (after Kumagai and Oba) uses a static permittivity of 11.8 to 14.0 by axis, from our DFT code's perturbation theory with r²SCAN. That functional gives this crystal a direct gap of only 0.52 eV, so the permittivity is a rough one, from a coarse k-mesh that avoids the points of high symmetry. Of two sites it is on the one that is lowest at a charge of +2, by 0.35 eV in PBEsol. Its other charges were started only there, and on another site its levels may differ.", "The remaining notes are on the crystal's structure and ground state.", "The ground state's two gaps alone don't show whether spin–orbit coupling has inverted the bands.", "r²SCAN+rVV10 puts Cu's and Ag's filled d levels too high, so such a compound's gap is typically 0.6 to 1.1 eV too narrow, and can close.", "With spin–orbit coupling a gap in r²SCAN+rVV10 is usually too narrow, unless the bands are inverted, so it needn't be nearer the real one than the gap without."], "caution": "Some of these results are doubtful; see the notes after them.", "structure": {"cell": {"a": 7.191, "b": 12.532, "c": 7.208, "beta": 108.97}, "sites": [["Cu", "4a", 0, 0.0851, 0], ["Cu", "4a", 0.0127, 0.2534, 0.5045], ["Si", "4a", 0.0219, 0.415, 0.0201], ["Te", "4a", 0.3799, 0.084, 0.1345], ["Te", "4a", 0.3858, 0.2481, 0.6329], ["Te", "4a", 0.391, 0.4151, 0.1265]], "relaxed_in": "r²SCAN+rVV10", "starting_structure": "a calculated one from the Materials Project"}, "values": {"host_band_gap_eV": 0.87, "stable_charges": [2, 0], "further_charges_may_be_stable": true, "transition_levels": [{"charges": "+2/0", "above_valence_band_eV": 0.15, "below_conduction_band_eV": 0.72}]}, "ground_state": {"method": "r²SCAN+rVV10", "program": "our DFT code", "energy_above_hull_meV_per_atom": 21, "magnetic_order": "none"}, "notes_on_the_results": {"notes": ["VASP then ran HSE06 on three of the defect's structures and on the perfect cell, with the atoms held. Those are the states that were stable in r²SCAN or might become so, and the hybrid hasn't tested any other charge. The valence-band top is the perfect cell's highest level, moved by HSE06's own step from its k-point to the true top, and the gap of 0.9 eV is HSE06's by our DFT code. These values leave out spin–orbit coupling, which narrows the ground state's gap by 0.15 eV. The step from the perfect cell's highest filled level to the valence-band top is 0.11 eV, by two HSE06 runs in our DFT code on r²SCAN+rVV10's structures: the perfect supercell at its one k-point, and the crystal's own cell on a k-mesh. Having only one k-point shifts that level, usually downwards through the exact exchange, and counting the step from it cancels that error.", "As the Fermi level rises through the gap, the defect's charge goes from +2 to 0. (+2/0) lies 0.15 eV above the valence-band top and 0.72 eV below the conduction-band bottom. It takes more than one electron at once (negative U), and there the charge +1 lies 0.13 eV higher. No negative state was found to be stable in the gap.", "Counting from the valence-band top, the study from r²SCAN+rVV10's energies, in the same gap, has (+2/0) at 0.26 eV.", "At a charge of +2, it has 2 Cu at 2.90 Å, 6 Te at 2.90 to 3.52 Å and 1 Si at 3.23 Å, where Cu had 4 Te at 2.54 to 2.59 Å (of which 1 Te is now 3.99 Å away), and lies 1.8 Å off the site. At a charge of 0, it has 2 Si at 2.66 to 3.10 Å, 1 Cu at 2.83 Å and 5 Te at 2.97 to 3.20 Å, where Cu had 4 Te at 2.54 to 2.59 Å (of which 1 Te is now 4.79 Å away), and lies 2.3 Å off the site.", "The 4f electrons of Tb are held in the core, so any band edge, level or trapping that they would bring is left out. No run was made at a negative charge, since the search stops where PBEsol shows no level of the defect's own for more electrons, so such a state isn't ruled out. That near the valence-band top, and at so high a charge, (+2/0) may not lie in the gap at all, given the error of the correction for the cell's size.", "At a charge of 0 it has moved so far that it is really an interstitial beside a vacancy. Only the nearest neighbours are listed, so longer bonds may be left out.", "The remaining notes are on the crystal's structure and ground state.", "Only estimates put some other structures of this formula higher, so one may still be lower. They rest on stored DFT results in our DFT code's r²SCAN, shifted by a fit to the scale of our DFT code's r²SCAN+rVV10. Only the shift depends on structures that a learned potential relaxed."]}, "run_times": {"this_property": ["Our DFT code, r²SCAN single point (12 atoms, 36 k-points): 15 s on 4 vCPUs (Intel Xeon 6975P-C).", "Our DFT code, r²SCAN single point (12 atoms, 135 k-points): 18 s on 16 vCPUs (AMD EPYC).", "Our DFT code, r²SCAN single point with band energies (12 atoms, 80 k-points, bands at 146 k-points): 3 s on one H100 GPU.", "Our DFT code, r²SCAN single point with band energies (12 atoms, 80 k-points, bands at 37 k-points): 42 s on 4 vCPUs (Intel Xeon Platinum 8488C).", "Our DFT code, r²SCAN single point with band energies (12 atoms, 80 k-points, bands at 15 k-points): 9 s on 16 vCPUs (AMD EPYC).", "Our DFT code, HSE06 single point with band energies (12 atoms, 60 k-points, bands at 4 k-points): 4.3 min on 16 vCPUs (AMD EPYC).", "Our DFT code, HSE06 single point (12 atoms, 60 k-points): 3.3 min on 16 vCPUs (AMD EPYC).", "Our DFT code, r²SCAN single point with band energies (12 atoms, 4×4×4 k-mesh, bands at 4 k-points): 17 s on 4 vCPUs (Intel Xeon 6975P-C).", "Our DFT code, r²SCAN DFPT permittivity and Born charges with their ground state (12 atoms, 3×3×3 k-mesh): 14 min on 4 vCPUs (Intel Xeon 6975P-C).", "Our DFT code, r²SCAN DFPT Γ-point phonons with their ground state (12 atoms, 3×3×3 k-mesh): 40 min on 16 vCPUs (Intel Xeon).", "pydefect, finite-size charge corrections, 13 runs: 2 to 5 s each on 4 vCPUs, summing to 30 s.", "Our DFT code, HSE06 single point of the perfect supercell for the step to the valence-band top (48 atoms, 1 k-point): 35 s on 16 vCPUs (Intel Xeon).", "Our DFT code, HSE06 single point with band edges for the step to the valence-band top (12 atoms, 80 k-points): 89 s on 16 vCPUs (Intel Xeon).", "Its runs, timed or not, include those on the perfect crystal, and the semilocal search for the defect's structures."]}}